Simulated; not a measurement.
{"formula": "MgCrSF5", "space_group": "P-1", "property": "relaxed structure and formation energy", "method": {"name": "r²SCAN+U (U = 1 eV on Cr)", "program": "dft", "known_error": "On oxides and halides with a U in our tests, it missed measured formation enthalpies by 0.03 eV per atom and volumes by 1% on average. Its competing phases and elements may have used any of our builds. Put on one zero, their energies agreed within 0.13 meV per atom in nine of ten, but about one magnetic run in fifty ended in another state."}, "notes": ["The hull is built from a list of measured and predicted phases of these elements, in the same method. Most of those were relaxed by a learned potential and then loosely by DFT, which in a few left the potential's cell as it was.", "The energies of the metals with a U, and of O₂, F₂ and Cl₂, each have a shift that is fitted to measured formation enthalpies.", "In our tests on fluorides of Cr and Co, the method favoured the metal's higher valence by about 0.2 eV per metal atom, which bears on the energy above the hull.", "A label such as Cr1 counts that element's sites, in the structure's order.", "The formation energy is relative to hcp Mg, Cr's fitted energy, orthorhombic S₈ and F₂'s fitted energy.", "Its gap is called direct or indirect in the zone of the magnetic cell, which is twice as large as the crystal's primitive cell and folds its bands.", "In our tests on five chlorides and bromides, the gap in r²SCAN with a U was up to 1.5 eV too narrow. We have tested no fluoride, whose gap may be several eV too narrow.", "r²SCAN+U can choose the wrong magnetic order, or give one to a crystal that really has none."], "structure": {"cell": {"a": 5.456, "b": 6.394, "c": 7.351, "alpha": 109.01, "beta": 92.08, "gamma": 114}, "sites": [["Mg", "2i", 0.2886, 0.5563, 0.4111], ["Cr", "1a", 0, 0, 0], ["Cr", "1b", 0, 0, 0.5], ["S", "2i", 0.4837, 0.1446, 0.0101], ["F", "2i", 0.0249, 0.7036, 0.4921], ["F", "2i", 0.0457, 0.9306, 0.2322], ["F", "2i", 0.0734, 0.3323, 0.1485], ["F", "2i", 0.3855, 0.1638, 0.6035], ["F", "2i", 0.4907, 0.632, 0.6653]], "relaxed_in": "r²SCAN+U (U = 1 eV on Cr)", "before_relaxation": {"source": "a calculated one from the Alexandria database", "space_group": "P1", "cell": {"a": 5.648, "b": 7.162, "c": 7.609, "alpha": 106.06, "beta": 106.1, "gamma": 110.12}, "sites": [["Mg", "1a", 0, 0, 0], ["Mg", "1a", 0.1221, 0.566, 0.7723], ["Cr", "1a", 0.0638, 0.769, 0.3793], ["Cr", "1a", 0.5608, 0.2732, 0.8757], ["S", "1a", 0.5208, 0.8805, 0.346], ["S", "1a", 0.6167, 0.6642, 0.3997], ["F", "1a", 0.0191, 0.9541, 0.2383], ["F", "1a", 0.1237, 0.5909, 0.5222], ["F", "1a", 0.2492, 0.0292, 0.6336], ["F", "1a", 0.339, 0.2166, 0.029], ["F", "1a", 0.3595, 0.7948, 0.0725], ["F", "1a", 0.402, 0.4612, 0.8153], ["F", "1a", 0.7042, 0.0741, 0.9321], ["F", "1a", 0.7919, 0.3177, 0.728], ["F", "1a", 0.8831, 0.5143, 0.1183], ["F", "1a", 0.932, 0.7459, 0.7957]]}}, "values": {"formation_energy_eV_per_atom": -2.78, "energy_above_hull_meV_per_atom": 186, "band_gap_eV": 1.14, "gap_is_direct": false, "least_direct_gap_eV": 1.23, "density_g_per_cm3": 3.11, "volume_Å3_per_atom": 13.58, "magnetic_order": "antiferromagnetic", "kind_of_order_is_decided_in_this_method": true, "net_moment_μB_per_formula_unit": 0.0, "dimensions_of_bonding": 3, "is_polar": false, "nearest_neighbours_Å": {"S–S": 1.89, "Cr–F": 1.91, "Mg–F": 1.94}, "neighbours": {"Mg": "6 F at 1.94 to 2.18 Å [MgF₆ octahedron, uneven bonds, angles 74 to 111°]", "Cr1": "4 F (2 at 1.91 and 2 at 1.93 Å) and 2 S at 2.40 Å [CrF₄S₂ octahedron]", "Cr2": "6 F (4 at 1.92 and 2 at 1.94 Å) [CrF₆ octahedron, angles 85 to 95°]", "S": "1 S at 1.89 Å, 1 F at 2.31 Å and 1 Cr at 2.40 Å", "F1": "1 Cr at 1.94 Å and 2 Mg at 2.03 and 2.18 Å", "F2": "2 Cr at 1.92 and 1.93 Å (145° apart)", "F3 and F4": "1 Cr at 1.91 to 1.92 Å and 1 Mg at 1.96 to 1.98 Å", "F5": "2 Mg at 1.94 and 2.00 Å (101° apart) and 1 S at 2.31 Å"}, "shortest_distances_of_other_pairs_Å": {"Mg–Mg": 3.05, "Mg–Cr": 3.52, "Cr–Cr": 3.68}, "lowest_mixture_of_other_formulas": [{"formula": "CrF3", "space_group": "R-3c", "share_of_atoms": 0.5, "formation_energy_eV_per_atom": -3.044, "structure_is_from": "the Materials Project"}, {"formula": "MgF2", "space_group": "P4_2/mnm", "share_of_atoms": 0.375, "formation_energy_eV_per_atom": -3.849, "structure_is_from": "the Materials Project"}, {"formula": "S", "share_of_atoms": 0.125}], "energy_above_that_mixture_meV_per_atom": 186}, "notes_on_the_results": {"notes": ["DFT reaches this structure both by itself and after a learned potential has taken the relaxation's first steps. No distortion of lower symmetry was looked for, except any that an order of spins or orbitals brings, so the crystal may be unstable against one.", "The crystal's relaxation began in space group P1 with 16 atoms in the primitive cell, and ended within 0.03 Å of the higher symmetry of space group P-1.", "Through its 6 F, Mg shares edges with 2 Mg, and corners with 4 Cr. Through its 2 S and 4 F, Cr1 shares corners with 2 Mg and 2 Cr (Cr–F–Cr 145°). Through its 6 F, Cr2 shares corners with 6 Mg and 2 Cr (Cr–F–Cr 145°).", "Another structure of this formula, one from the Materials Project in space group P1, lies 30 meV per atom above the crystal.", "Occupations of the d shells' natural orbitals, out of 1 for each spin, with U = 1 eV on Cr: Cr1, majority 0.98, 0.97, 0.96, 0.42, 0.23 and minority 0.27, 0.19, 0.08, 0.07 × 2; Cr2, majority 0.98, 0.97 × 2, 0.24, 0.22 and minority 0.20, 0.18, 0.09 × 2, 0.08."]}, "run_times": {"relaxation_and_ground_state": ["The learned potential PET-OMat, first guess at the structure, which DFT may not use (16 atoms): 11 s on 4 vCPUs (Intel Xeon).", "r²SCAN+U single point, 28 runs (spin-polarised): from 6 s (16 atoms, 60 k-points, light settings) to 41 s (32 atoms, 32 k-points, light settings) on 16 vCPUs (AMD EPYC), summing to 7.5 min.", "r²SCAN+U single point, 2 runs (16 atoms): 17 s (60 k-points, light settings) and 38 s (36 k-points, spin-polarised) on 4 vCPUs (AMD EPYC).", "r²SCAN+U relaxation, 7 runs (spin-polarised): from 11 s (16 atoms, 36 k-points, 2 steps) to 68 s (32 atoms, 108 k-points, 2 steps) on 16 vCPUs (AMD EPYC), summing to 4.1 min.", "r²SCAN+U single point with band energies, 3 runs (32 atoms, 108 k-points, spin-polarised): from 59 s (bands at 15 k-points) to 2.5 min (bands at 117 k-points) on 16 vCPUs (AMD EPYC), summing to 5.4 min.", "Together these used 4.6 vCPU-hours."]}}